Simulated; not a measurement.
{"formula": "RbKAgSb", "space_group": "P2_1/m", "property": "electric field gradients and quadrupole couplings", "method": {"name": "r²SCAN+rVV10", "program": "dft", "known_error": "In our tests on 74 crystals, 83 quadrupole couplings of various elements lay typically 10% from the measured ones, and within 25% four times in five, though small ones can be far off."}, "notes": ["The gradients are for atoms at rest. Vzz is the tensor's principal value of largest size. A coupling is the size of eQVzz/h, for the isotope's tabulated quadrupole moment Q (Stone, IAEA, INDC(NDS)-0833, 2021).", "Spin–orbit coupling is left out, which can move the gradients at and beside Sb. In our tests it moved some heavy elements' by next to nothing, and Bi's in Bi₂Se₃ by over half.", "The remaining notes are on the crystal's structure and ground state.", "The gap in r²SCAN+rVV10 is typically 20 to 30% too narrow, by our tests."], "values": {"sites": {"Rb": {"Vzz_1e21_V_per_m2": -2.93, "asymmetry": 0.08, "isotope": "87Rb", "quadrupole_coupling_size_MHz": 9.45, "highest_NQR_line_MHz": 4.73}, "K": {"Vzz_1e21_V_per_m2": 0.79, "asymmetry": 0.72, "isotope": "39K", "quadrupole_coupling_size_MHz": 1.15, "highest_NQR_line_MHz": 0.621}, "Ag": {"Vzz_1e21_V_per_m2": -18.9, "asymmetry": 0.14}, "Sb": {"Vzz_1e21_V_per_m2": -9.26, "asymmetry": 0.73, "Vzz_axis": "at 84° to its shortest bond (to Ag)", "isotope": "121Sb", "quadrupole_coupling_size_MHz": 122, "highest_NQR_line_MHz": 33.6}}}, "structure": {"cell": {"a": 6.491, "b": 6.281, "c": 7.081, "beta": 104.07}, "sites": [["Rb", "2e", 0.4553, 0.25, 0.8245], ["K", "2e", 0.8101, 0.25, 0.4958], ["Ag", "2a", 0, 0, 0], ["Sb", "2e", 0.2465, 0.25, 0.2727]], "relaxed_in": "r²SCAN+rVV10", "starting_structure": "a calculated one from the Open Quantum Materials Database"}, "ground_state": {"method": "r²SCAN+rVV10", "program": "dft", "energy_above_hull_meV_per_atom": 0, "magnetic_order": "none"}, "notes_on_the_results": {"notes": ["By Löwdin's projections, Sb's p orbital along the axis of Vzz holds 1.63 electrons, and the two across it 1.46 each on average. These counts move charge from anions to cations, so they compare only between sites with like neighbours, and to about 0.03 electron. In our tests an imbalance of under 0.2 electron followed the gradient poorly."]}, "run_times": {"this_property": ["r²SCAN+rVV10 single point with electric field gradients (8 atoms, 150 k-points): 31 s on 4 vCPUs (Intel Xeon).", "r²SCAN+rVV10 single point (8 atoms, 150 k-points): 47 s on 4 vCPUs (Intel Xeon).", "Together these used 5.2 vCPU-minutes."]}}